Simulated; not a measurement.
{"formula": "Ba2CaIn2As4", "space_group": "C2/m", "property": "band gap under pressure", "method": {"name": "r²SCAN+rVV10, from cells of slightly less and more volume with the shape and atoms relaxed, at 0 K", "program": "dft", "known_error": "In our tests of r²SCAN on nine mostly stiff crystals without moments, the gap's dE/d ln V was on average 1.0 eV from the measured one and its dE/dP 7 meV per GPa, though a soft crystal's error per GPa can be many times that."}, "caution": "Some of these results are doubtful; see the notes after them.", "structure": {"cell": {"a": 16.334, "b": 4.285, "c": 7.789, "beta": 108.65}, "sites": [["Ba", "4i", 0.1224, 0, 0.5502], ["Ca", "2a", 0, 0, 0], ["In", "4i", 0.3339, 0, 0.0109], ["As", "4i", 0.2136, 0, 0.2073], ["As", "4i", 0.4827, 0, 0.2579]], "relaxed_in": "r²SCAN+rVV10", "starting_structure": "a calculated one from the Alexandria database"}, "values": {"gap_slope_with_pressure_meV_per_GPa": -13.7, "gap_slope_with_log_volume_eV": 0.6, "least_direct_gap_slope_with_log_volume_eV": 1.65, "hydrostatic_bulk_modulus_GPa": 43.5}, "ground_state": {"method": "r²SCAN+rVV10", "program": "dft", "energy_above_hull_meV_per_atom": 8, "band_gap_eV": 0.47, "magnetic_order": "none"}, "notes_on_the_results": {"notes": ["With 2% less and more volume (steps of 0.02 in ln V), and the shape and atoms relaxed, the pressure changes by +0.91 and −0.83 GPa, which is a bulk modulus of 43.5 GPa. Each 1% of volume changes a by 0.44%, b by 0.25% and c by 0.32%, and the angles too.", "The r²SCAN+rVV10 gap changes by −13 meV when squeezed and by +11 meV when stretched, so dE/d ln V is 0.60 eV and dE/dP is −13.7 meV per GPa.", "The least direct gap changes by −35 meV when squeezed and by +31 meV when stretched, so its dE/d ln V is 1.65 eV and its dE/dP is −38.1 meV per GPa.", "A slope of under 1 eV in the volume is within the method's error, so even its sign is unsure.", "The remaining notes are on the crystal's structure and ground state.", "In r²SCAN+rVV10, a gap as narrow as this crystal's is often half the real one, or less."]}, "run_times": {"this_property": ["r²SCAN+rVV10 relaxation in a fixed cell, 7 runs (9 atoms, 160 k-points): from 11 s (3 steps) to 29 s (5 steps) on 16 vCPUs (AMD EPYC), summing to 2.2 min.", "r²SCAN+rVV10 single point with band energies, 3 runs (9 atoms, 96 k-points, bands at 45 k-points): 8 to 11 s each on 16 vCPUs (AMD EPYC), summing to 27 s.", "Together these used 42 vCPU-minutes."]}}